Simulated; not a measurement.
{"formula": "Ag3MnI2F6", "space_group": "C2/m", "property": "Bader charges", "method": {"name": "r²SCAN+U (U = 1.7 eV on Mn), with Bader's analysis of the density", "program": "our DFT code", "known_error": "In our tests on over 100 crystals, our DFT code's and VASP's mean charges of an element differed by 0.01 e in the median, and by about 0.3 e at most, in perchlorates, where our DFT code's match a calculation with all the electrons."}, "notes": ["A Bader charge is not an oxidation state: in a salt it's usually smaller, and in an alloy it also counts how the atoms share the space.", "Our own script averages the atoms' charges, and gives any maximum of the density on a bond between two like atoms of a non-metal or metalloid to those atoms.", "Electrons between the atoms, as in an electride, count as an atom's unless the density has a maximum there.", "The values leave out spin–orbit coupling.", "The remaining notes are on the crystal's structure and ground state.", "r²SCAN+U can choose the wrong magnetic order, or give one to a crystal that really has none."], "caution": "The crystal's structure or ground state is in some doubt; see the notes after the results.", "values": {"mean_charges_e": {"Ag": 0.64, "Mn": 2.25, "I": -0.06, "F": -0.67}, "mean_basin_volumes_Å3": {"Ag": 20.1, "Mn": 6.3, "I": 34.5, "F": 14.5}}, "structure": {"cell": {"a": 12.724, "b": 6.409, "c": 5.512, "beta": 91.13}, "sites": [["Ag", "2a", 0, 0, 0], ["Ag", "4f", 0.25, 0.25, 0.5], ["Mn", "2d", 0, 0.5, 0.5], ["I", "4i", 0.2055, 0, 0.889], ["F", "4i", 0.3816, 0, 0.3099], ["F", "8j", 0.0604, 0.2967, 0.3175]], "relaxed_in": "r²SCAN+U (U = 1.7 eV on Mn)", "starting_structure": "a calculated one from the Alexandria database"}, "ground_state": {"method": "r²SCAN+U", "program": "our DFT code", "energy_above_hull_meV_per_atom": 57, "magnetic_order": "ferromagnetic"}, "notes_on_the_results": {"notes": ["The remaining notes are on the crystal's structure and ground state.", "The ground state's Fermi level lies about 0.6 eV below a gap of about 1.1 eV, with 1 hole between them for every 12 atoms.", "The crystal comes out as a metal with its U, which suits insulators: a U favours moments, and an order of charges or orbitals that would open a gap can be missed."]}, "run_times": {"this_property": ["Our DFT code, r²SCAN+U single point with Bader charges (12 atoms, 512 k-points, spin-polarised): 2.0 min on 16 vCPUs (Intel Xeon)."]}}